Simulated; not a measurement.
{"formula": "Ti2AlC", "space_group": "P6_3/mmc", "property": "dilute substitutional solute", "of": {"solute": "Y"}, "method": {"name": "r²SCAN supercell, relaxed in a fixed cell and corrected for its strain", "program": "dft", "known_error": "In pure non-magnetic metals, plain r²SCAN missed 22 measured heats of solution by 0.13 eV on average and up to 0.5, 32 changes of volume by 0.6 Å³ and up to 3.8, with transition metals' the worst, and 18 bindings with a vacancy by 0.07 eV and up to 0.2, and all three heats at saturation were 0.3 to 0.7 eV too high; no compound was checked."}, "notes": ["One atom of Y took the place of one of Al or Ti or C in a supercell of 96 atoms that repeats every 10.6 Å, and the atoms were relaxed in the fixed cell. Each of three unlike sites was calculated."], "caution": "Some of these results are doubtful; see the notes after them.", "structure": {"cell": {"a": 3.055, "c": 13.717}, "sites": [["Ti", "4f", "1/3", "2/3", 0.5834], ["Al", "2c", "1/3", "2/3", 0.25], ["C", "2a", 0, 0, 0]], "relaxed_in": "r²SCAN", "starting_structure": "a calculated one from the Materials Project"}, "values": {"replaces": "Al", "heat_of_solution_from_its_element_eV": 0.91, "chemical_potential_of_the_replaced_atom_for_that_heat_from_its_element_eV": -0.83, "heat_of_solution_at_saturation_eV": 1.02, "change_of_volume_Å3_per_solute_atom": 6.5, "strongest_binding_with_a_neighbouring_vacancy_that_is_not_rare_at_that_chemical_potential_eV": 0.15, "that_vacancy_is_of": "C"}, "ground_state": {"method": "r²SCAN", "program": "dft", "energy_above_hull_meV_per_atom": 0, "magnetic_order": "none"}, "notes_on_the_results": {"notes": ["Its heat of solution on Al is 0.91 eV, counted from hcp Y (space group P6_3/mmc, ferromagnetic in r²SCAN, unlike the real metal; the moments lower that metal by about 40 meV per Y atom). That is for the growth of the host that favours the solute most, with a chemical potential, counted from the element at 0 K, of −0.83 eV for Al, in equilibrium with solid Ti₃C₂ from Alexandria and solid Ti₃AlC from the Materials Project. The heat would be 1.18 eV on Ti and 4.47 eV on C, in the growth that favours each. So those differences needn't be site preferences. The Y prefers the site of Al to that of Ti by 0.77 eV where the host is grown poorest in Al, the site of Ti to that of Al by 0.18 eV where it is poorest in Ti, and the site of Al to that of Ti by 0.67 eV where it is poorest in C. At saturation the heat on Al is 1.02 eV, with chemical potentials, counted from the elements at 0 K, of −0.11 eV for Y and −0.83 eV for Al, in equilibrium with solid Ti₃C₂ from Alexandria, solid Y₃Al₂ (structure by analogy) and solid Ti₃AlC from the Materials Project. That heat depends on how stable solid Ti₃C₂ and solid Y₃Al₂ really are, for which only a predicted structure was used. The higher the heat at saturation, the less dissolves.", "With the Y on Al, relaxing moves the nearest atoms: 6 Ti by 0.07 Å outwards; 6 Al by 0.09 Å outwards. The Y stays on the site, and as nearest neighbours has 6 Ti at 2.95 Å and 6 Al at 3.15 Å. By the cell's stress and the host's bulk modulus, each atom of Y would swell the crystal by 6.5 Å³, or 47% of a mean atom's volume. For the fixed cell's strain, 0.01 eV has been taken off its energy there. This state has no moments, and no run started with one on the solute.", "On Ti the Y would change the volume by +10.2 Å³, and has 3 C at 2.41 Å.", "Its binding energy with a vacancy of C at 3.86 Å is 0.15 eV, so they attract. There the Y, which is on Al, hardly moves towards the empty site or away. With other neighbours it is −0.01 eV for Al at 3.06 Å. Each is counted from the solute and the vacancy in cells of their own, with every cell corrected for its strain. A lone vacancy takes 1.30 eV on C, 2.21 eV on Al and 5.34 eV on Ti, in the growth for which the heat of solution is given. The vacancies' order may differ at other chemical potentials. No other form of a vacancy was sought, such as one in which another element's atom has moved in or two neighbours have bonded, and that can be much cheaper. A kind that takes over 0.3 eV more than the cheapest is rare, and its binding doesn't count. Some of the cells behind the other figures, with a vacancy of Al, have moments that the real crystal may lack, with a net one of up to 0.3 μB. Where a pair has such moments and its lone vacancy has none, its binding may be too high by what they gain.", "With a vacancy of Ti at 2.89 Å, the Y moves over half way into the empty site, and the cell lies 3.33 eV under the two apart. That can part into other defects than those two, so it isn't counted as a binding, though it may be bound.", "With the Y on C, a check fails. Of the 53 atoms over 5.3 Å away, it moves 1 by more than the 0.5 Å that is allowed. The largest such move is Al's 1.20 Å, so the supercell may be too small for it, or the crystal unstable. That bears only on a much dearer site's figure.", "No site between the atoms was calculated. From the site of C, the Y moved 2.0 Å and drove one Ti 2.6 Å from its own, so the figures for that site are for a rearranged form, and not for a plain substitution. Each cell without a vacancy was relaxed again after the Y had been pushed 0.3 Å off its place, so that no symmetry could hold it. That lowered the cell's energy by 3.65 eV for the lone Y on C, and the results above are for that form. The cells with a vacancy kept their starting symmetry. A lower form may still have been missed. Zero-point motion and the entropy of vibrations are left out."]}, "run_times": {"this_property": ["Choice of a supercell: 2 s on 16 vCPUs (Intel Xeon).", "r²SCAN single point, 4 runs: from 13 s (8 atoms, 2,160 k-points) to 5.7 min (95 atoms, 18 k-points, spin-polarised) on 4 vCPUs, summing to 6.4 min.", "r²SCAN single point, 17 runs: from 53 s (96 atoms, 18 k-points, spin-polarised) to 25 min (95 atoms, 180 k-points) on 16 vCPUs, summing to 96 min.", "r²SCAN single point, 2 runs (95 atoms, 180 k-points, spin-polarised): 8.3 to 10 min each on 32 vCPUs (AMD EPYC).", "r²SCAN relaxation in a fixed cell, 26 runs (18 k-points): from 38 s (96 atoms, 4 steps) to 39 min (96 atoms, spin-polarised, 23 steps) on 16 vCPUs, summing to 2.3 h.", "Together these used 73 vCPU-hours.", "Its runs, timed or not, include those on the perfect crystal, but not any shared ones behind its elements' energies and its competing phases."]}}